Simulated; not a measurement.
{"formula": "Sr6Bi2SbI3", "space_group": "C2/m", "property": "electric field gradients and quadrupole couplings", "method": {"name": "r²SCAN+rVV10", "program": "dft", "known_error": "In our tests on 74 crystals, 83 quadrupole couplings of various elements lay typically 10% from the measured ones, and within 25% four times in five, though small ones can be far off."}, "notes": ["The gradients are for atoms at rest. Vzz is the tensor's principal value of largest size. A coupling is the size of eQVzz/h, for the isotope's tabulated quadrupole moment Q (Stone, IAEA, INDC(NDS)-0833, 2021, and for Bi arXiv:2503.19488). A site's number counts its element's sites in the structure's order. The gradients are calculated with harder PAW data than usual, which can change the gradients at elements other than Bi by about a tenth.", "Spin–orbit coupling is left out, which can move the gradients at and beside Bi, Sb and I. In our tests it moved some heavy elements' by next to nothing, and Bi's in Bi₂Se₃ by over half.", "The remaining notes are on the crystal's structure and ground state.", "Without spin–orbit coupling, the gap in r²SCAN+rVV10 of a compound of Pb, Bi or Po can be far wider than the real one, as it is in PbTe and Bi₂Te₃.", "With spin–orbit coupling a gap in r²SCAN+rVV10 is usually too narrow, so it needn't be nearer the real one than the gap without."], "structure": {"cell": {"a": 8.431, "b": 14.603, "c": 8.276, "beta": 109.84}, "sites": [["Sr", "4i", 0.2586, 0, 0.7851], ["Sr", "8j", 0.2368, 0.1651, 0.2151], ["Bi", "4g", 0, 0.3333, 0], ["Sb", "2a", 0, 0, 0], ["I", "2d", 0, 0.5, 0.5], ["I", "4h", 0, 0.1664, 0.5]], "relaxed_in": "r²SCAN+rVV10", "starting_structure": "a calculated one from the Alexandria database"}, "values": {"sites": {"Sr1": {"Vzz_1e21_V_per_m2": 3.21, "asymmetry": 0.09, "isotope": "87Sr", "quadrupole_coupling_size_MHz": 23.7, "highest_NQR_line_MHz": 3.95}, "Sr2": {"Vzz_1e21_V_per_m2": 3.21, "asymmetry": 0.09, "isotope": "87Sr", "quadrupole_coupling_size_MHz": 23.7, "highest_NQR_line_MHz": 3.94}, "Bi": {"Vzz_1e21_V_per_m2": 13.7, "asymmetry": 0.0, "Vzz_axis": "at 59° to its shortest bond (to Sr)", "isotope": "209Bi", "quadrupole_coupling_size_MHz": 140, "highest_NQR_line_MHz": 23.3}, "Sb": {"Vzz_1e21_V_per_m2": 6.02, "asymmetry": 0.0, "isotope": "121Sb", "quadrupole_coupling_size_MHz": 79.0, "highest_NQR_line_MHz": 23.7}, "I1": {"Vzz_1e21_V_per_m2": -6.13, "asymmetry": 0.11, "isotope": "127I", "quadrupole_coupling_size_MHz": 102, "highest_NQR_line_MHz": 30.5}, "I2": {"Vzz_1e21_V_per_m2": -6.12, "asymmetry": 0.05, "isotope": "127I", "quadrupole_coupling_size_MHz": 102, "highest_NQR_line_MHz": 30.5}}}, "ground_state": {"method": "r²SCAN+rVV10", "program": "dft", "energy_above_hull_meV_per_atom": 13, "magnetic_order": "none"}, "notes_on_the_results": {"notes": ["By Löwdin's projections, Bi's p orbital along the axis of Vzz holds 1.38 electrons, and the two across it 1.37 each on average. These counts move charge from anions to cations, so they compare only between sites with like neighbours, and to about 0.03 electron. In our tests an imbalance of under 0.2 electron followed the gradient poorly."]}, "run_times": {"this_property": ["r²SCAN+rVV10 single point with electric field gradients (12 atoms, 100 k-points, 800 eV cutoff): 34 s on 16 vCPUs (Intel Xeon).", "r²SCAN+rVV10 single point (12 atoms, 100 k-points): 34 s on 16 vCPUs (Intel Xeon).", "Together these used 18 vCPU-minutes."]}}